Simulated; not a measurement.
{"molecule": "Mg(OH)(Me-amd)", "what": "The cross section and rate for the ionisation of (N,N'-dimethylacetamidinato)(hydroxo)magnesium by electrons, with its polarisability, in the gas", "formula": "C4H10MgN2O", "ligands": {"OH": "hydroxo", "Me-amd": "N,N'-dimethylacetamidinato"}, "about": "Each species is calculated as one molecule in vacuum, in its lowest form found. Molecules are chosen to fill series, and some have never been made.", "series": ["The ions of M(OH)(Me-amd), in the gas", "The ions of Mg(OH)X, in the gas"], "method": {"structure": "The lowest form found of the neutral, a singlet, from starts that the learned potential OrbMol-v2 proposed. It was relaxed in ωB97X-D3(BJ), in PySCF.", "cross_section": "The binary-encounter-Bethe (BEB) model of Kim and Rudd (Phys. Rev. A 50, 3954), a formula with no fitted constant, on the binding and kinetic energies of Hartree–Fock orbitals from PySCF 2.15.1. Those are in def2-TZVP. The level with the largest share (100%) of the orbital that ωB97X-D3(BJ)'s ion lacks is moved to ωB97M-V's vertical ionisation energy, as is any that lies above that, and the others keep Hartree–Fock's energies, which are often too deep. The rates depend strongly on those levels, so they're rougher than the peak. It's the total over all the ions that a collision gives, but leaves out excitation followed by autoionisation. Orbitals of like energies are listed together. Atoms beyond Ne have that basis uncontracted, and SBKJC core potentials, after Huo and Kim (Chem. Phys. Lett. 319, 576). Ionisation from those cores is left out.", "on_G₀W₀'s_levels": "The same sum, on ωB97X-D3(BJ)'s orbitals in that basis, with their binding energies from PySCF's G₀W₀ (density-fitted, by analytic continuation), and with no level moved. Each estimates a band of the photoelectron spectrum, without spin–orbit coupling, though beyond about 20 eV a real band often breaks up into satellites. Levels that DFT puts deeper than 40 eV only keep DFT's energies, and are marked so. A level's make-up is Löwdin's, in the free atoms' orbitals.", "dipole_and_polarisability": "ωB97M-V without its VV10 term, in PySCF, with all electrons in x2c-TZVPPall and diffuse functions. The polarisability is the electronic part alone, from the dipole in small static fields."}, "checks_against_measurements": ["On 13 measured peak cross sections of main-group molecules (etchants, CO2 and halides of Si, Ga, Ge and Sn), BEB on Hartree–Fock's levels is off by a mean of 1.54 Å² (20.6%), and it misses the limits that were set beforehand (20% in values, 50% in their differences, and 85% of those with the right sign). Its mean signed error is -9.8%, and its largest is 3.71 Å². Its differences between related molecules are 38% off, and 10 of the 11 that are clearly not zero have the right sign. On those 13, BEB on G₀W₀'s levels is off by 22.7%, and misses the limits too. On 7 more (alcohols, oxides of nitrogen and C2H2), which are too few to judge, the two are off by 12.5% and 20.6%, or 16.1% and 19.5% with a rough value for SiMe4.", "The rates, and the cross sections away from the peak, aren't checked.", "On 240 measured photoelectron bands up to 20 eV, of 50 small closed-shell molecules with no metal (matched in order), G₀W₀ is off by a mean of 0.24 eV (1.6%) and at most 1.0 eV, which passes the limit of 3% that was set beforehand. On 58 measured first bands of closed shells, many with heavy atoms, G₀W₀ is off by a mean of 0.15 eV (1.3%) and at most 0.5 eV, which passes the limit of 3% that was set beforehand. Radicals' aren't checked.", "On 16 measured polarisabilities (of hydrides, halides, three metallocenes and OsO4), ωB97M-V is off by a mean of 0.31 Å³ (3.6%), which passes the limit of 6% that was set beforehand, as do its trends. It had no case like this one, so this counts as unchecked."], "vertical_ionisation_energy_eV": {"ωB97M-V": 7.82, "PBE0-D3(BJ)": 7.69, "r²SCAN-D4": 7.58, "B2GP-PLYP-D3(BJ)": 7.89, "CCSD(T)": 7.89}, "Hartree–Fock_orbitals_[binding_eV,kinetic_eV,electrons]": [[8.7, 43.6, 2, "moved to the ionisation energy"], [11.3, 55.5, 4], [11.5, 41.9, 2], [12.2, 42.5, 2], [12.6, 33.3, 2], [14.6, 36.4, 2], [15.0, 34.3, 2], [15.3, 28.4, 4], [15.8, 26.5, 2], [16.3, 50.1, 2], [17.1, 25.6, 2], [17.7, 35.4, 2], [17.8, 31.8, 2], [19.3, 41.5, 2], [23.9, 41.4, 2], [26.0, 37.5, 2], [27.2, 38.5, 2], [31.2, 49.7, 2], [32.9, 72.6, 2], [34.3, 48.4, 2], [306.6, 436.0, 8], [422.4, 601.9, 4], [556.7, 794.4, 2]], "BEB_cross_section_Å²": {"8 eV": 0.0333, "10 eV": 0.429, "12 eV": 0.922, "15 eV": 2.44, "20 eV": 6.06, "30 eV": 11.7, "50 eV": 16.7, "70 eV": 17.9, "100 eV": 17.6, "200 eV": 14.2, "500 eV": 8.44, "1000 eV": 5.13}, "its_peak": {"eV": 78, "Å²": 18.0}, "BEB_rate_coefficient_for_Maxwellian_electrons_m³_per_s": {"kT = 2 eV": {"value": 5.9e-16, "with_the_methods'_highest_and_lowest_ionisation_energies": [5.7e-16, 6.6e-16]}, "kT = 3 eV": {"value": 3.9e-15, "with_the_methods'_highest_and_lowest_ionisation_energies": [3.8e-15, 4.2e-15]}, "kT = 5 eV": {"value": 2.3e-14, "with_the_methods'_highest_and_lowest_ionisation_energies": [2.3e-14, 2.4e-14]}, "kT = 10 eV": {"value": 1.2e-13, "with_the_methods'_highest_and_lowest_ionisation_energies": [1.2e-13, 1.2e-13]}}, "on_G₀W₀'s_levels": {"G₀W₀_levels_[binding_eV,kinetic_eV,electrons,make-up]": [[8.1, 45.6, 2, "86% N 2p"], [10.1, 56.1, 4, "98% O 2p"], [10.5, 42.7, 2, "56% N 2p, 22% C 2p"], [11.0, 44.0, 2, "62% N 2p"], [11.7, 34.0, 2, "42% C 2p, 35% N 2p"], [13.6, 36.4, 2, "53% C 2p, 26% H 1s"], [14.0, 36.3, 2, "51% C 2p, 28% H 1s"], [14.4, 29.2, 4, "58% C 2p, 32% H 1s"], [14.8, 27.1, 2, "54% C 2p, 31% H 1s"], [15.3, 51.0, 2, "73% O 2p"], [15.7, 26.1, 2, "57% C 2p, 20% H 1s"], [16.3, 33.6, 4, "50% C 2p, 26% N 2p"], [17.3, 42.4, 2, "38% C 2p"], [21.3, 42.9, 2, "31% C 2s, 30% H 1s"], [23.0, 38.4, 2, "40% C 2s, 26% H 1s"], [23.8, 39.6, 2, "49% C 2s, 26% H 1s"], [26.5, 50.3, 2, "43% N 2s, 25% C 2p"], [28.5, 73.3, 2, "78% O 2s"], [29.1, 49.1, 2, "41% N 2s, 35% C 2s"], [280.4, 435.5, 8, "99% C 1s", "DFT's"], [391.3, 601.3, 4, "100% N 1s", "DFT's"], [520.4, 793.9, 2, "100% O 1s", "DFT's"]], "BEB_cross_section_Å²": {"10 eV": 0.345, "12 eV": 1.27, "15 eV": 3.24, "20 eV": 7.63, "30 eV": 13.9, "50 eV": 19.2, "70 eV": 20.3, "100 eV": 19.8, "200 eV": 15.8, "500 eV": 9.31, "1000 eV": 5.65}, "its_peak": {"eV": 74, "Å²": 20.4}, "BEB_rate_coefficient_for_Maxwellian_electrons_m³_per_s": {"kT = 2 eV": 6.9e-16, "kT = 3 eV": 4.8e-15, "kT = 5 eV": 2.9e-14, "kT = 10 eV": 1.4e-13}, "agreement": "Its first level, at 8.06 eV, is 3% above ωB97M-V's vertical ionisation energy. Its peak is 13% above that on Hartree–Fock's levels, and its rate at kT = 3 eV is 24% above theirs."}, "in_ωB97M-V": {"dipole_moment_D": 3.32, "mean_polarisability_Å³": 13.5}, "atoms_in_ωB97X-D3(BJ)_Å": "Mg 0.000 0.000 0.000; O 1.383 -1.072 -0.308; H 2.137 -1.596 -0.547; C -1.246 2.721 -1.517; N -1.067 1.631 -0.583; C -1.881 1.442 0.454; C -3.062 2.325 0.770; N -1.576 0.393 1.217; C -2.365 0.058 2.380; H -0.460 2.665 -2.284; H -2.217 2.679 -2.046; H -1.164 3.715 -1.041; H -3.985 1.726 0.765; H -3.173 3.151 0.058; H -2.954 2.743 1.782; H -3.420 -0.165 2.133; H -1.945 -0.841 2.854; H -2.367 0.859 3.142", "run_times": ["ωB97X-D3(BJ) relaxations of a neutral species, with its vibrations, and its single points in four functionals and with spin–orbit coupling, and its ions at that structure, its Hartree–Fock orbitals and its dipole in small fields, in PySCF (18 atoms): 986 s on 8 vCPUs (AMD EPYC).", "ωB97X-D3(BJ) single points of a neutral and its cation, with the neutral's Hartree–Fock orbitals and G0W0 levels, in PySCF (18 atoms): 139 s on 8 vCPUs (AMD EPYC)."]}